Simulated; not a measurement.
{"formula": "Zr3MnRu2", "space_group": "P4/mmm", "property": "Bader charges", "method": {"name": "r²SCAN, with Bader's analysis of the density", "program": "our DFT code", "known_error": "In our tests on over 100 crystals, our DFT code's and VASP's mean charges of an element differed by 0.01 e in the median, and by about 0.3 e at most, in perchlorates, where our DFT code's match a calculation with all the electrons."}, "notes": ["Sites are numbered by element in the order of the structure's list, and are given only where an element's atoms differ by 0.05 e or more.", "A Bader charge is not an oxidation state: in a salt it's usually smaller, and in an alloy it also counts how the atoms share the space.", "Our own script averages the atoms' charges, and gives any maximum of the density on a bond between two like atoms of a non-metal or metalloid to those atoms.", "Electrons between the atoms, as in an electride, count as an atom's unless the density has a maximum there.", "The remaining notes are on the crystal's structure and ground state.", "r²SCAN can give a metal moments that are too large, or that the real one lacks, and can choose the wrong order."], "caution": "The crystal's structure or ground state is in some doubt; see the notes after the results.", "values": {"mean_charges_e": {"Zr": 1.36, "Mn": -0.89, "Ru": -1.59}, "charges_of_unlike_sites_e": {"Zr1": 1.54, "Zr2": 1.26}, "mean_basin_volumes_Å3": {"Zr": 14.2, "Mn": 18.9, "Ru": 21.9}}, "structure": {"cell": {"a": 3.261, "c": 9.892}, "sites": [["Zr", "1a", 0, 0, 0], ["Zr", "2g", 0, 0, 0.3284], ["Mn", "1d", 0.5, 0.5, 0.5], ["Ru", "2h", 0.5, 0.5, 0.1633]], "relaxed_in": "r²SCAN", "starting_structure": "a calculated one from the Alexandria database"}, "ground_state": {"method": "r²SCAN", "program": "our DFT code", "energy_above_hull_meV_per_atom": 51, "magnetic_order": "antiferromagnetic"}, "notes_on_the_results": {"notes": ["The remaining notes are on the crystal's structure and ground state.", "Against the structure on which the magnetic orders were first compared, the lowest one's relaxation strains the crystal by up to 2.2%."]}, "run_times": {"this_property": ["Our DFT code, r²SCAN single point with Bader charges (12 atoms, 484 k-points, spin-polarised): 24 s on 16 vCPUs (AMD EPYC)."]}}